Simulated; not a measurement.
{"material": "amorphous Si₅₉H₃₂N₉ at 2.355 g/cm³", "family": "covalent amorphous films", "design": {"base": "Si", "second": "H", "second_percent": 32, "third": "N", "third_percent": 9, "fourth": null, "fourth_percent": 0, "packing": 105}, "nominal_atomic_percent": {"H": 32.0, "N": 9.0, "Si": 59.0}, "method": "One cell of this glass, which learned potentials quenched from the melt and DFT then relaxed. One cell's values scatter about the glass's. Springs hindered gas molecules from forming while it was hot, and where there is Si they also hinder any O from bonding to C or H. The density is an input. So fast a quench leaves far more dangling bonds than a real film has, and the composition may really crystallise or unmix. VASP then calculated the cells in r²SCAN+rVV10 at one k-point, without spin. A cell counts as relaxed if no force is over 0.15 eV/Å. A learned potential proposes how the ions follow a strain or a field, and directions in which it slides are pinned. That can leave one cell's modulus a fifth too high. The moduli are Voigt's averages, an upper bound. Neighbours are counted within 0.4 Å of the sum of their covalent radii but not across four-membered rings, and their means are over the atoms other than hydrogen. The mean bond length averages each kind of bond's median, and leaves out bonds to hydrogen. The formation energy is from the elements' crystals and molecules, whose runs had their own cutoff and k-meshes, with no correction. The electrons' responses are plain r²SCAN's. The spectrum is of independent electrons on a finer mesh, with the empty bands raised by HSE06's shift. The index is at 633 nm, from ε∞ in a finite field, with that spectrum's dispersion. A defect's absorption can pull a cell's index below √ε∞.", "check_against_measurements": {"summary": "Against measurements on deposited films, at their measured densities, this method's mean error, and its root-mean-square error in a change, were: Young's modulus 15% high and 31% (9 cases, and 4 with no value); index 31% high and 76% (10 cases, and 7 with no value); dielectric constant κ 4% low and 23% (13 cases, and 1 with no value). Over amorphous materials of all sorts, they were 1% high and 2% for 50 bond lengths, and 1% high and 13% for 53 coordination numbers. The index did no better than predicting no change. No formation energy or thermal conductivity was compared.", "properties": {"Young's modulus": {"bar": "missed, with an error in a change of 31%, against a bar of 22% and 143% for predicting no change", "least_change_taken_as_resolved": "37%"}, "dielectric constant κ": {"bar": "missed, with an error in a change of 23%, against a bar of 15% and 40% for predicting no change", "least_change_taken_as_resolved": "27%"}, "mean bond length": {"bar": "missed, with an error in a change of 2.7% among films, against a bar of 2% and 22% for predicting no change", "least_change_taken_as_resolved": "4%"}, "mean coordination number": {"bar": "missed, with an error in a change of 13% (15% among films), against a bar of 10% and 69% for predicting no change", "least_change_taken_as_resolved": "17%"}}, "failed": {"refractive index": "an error in a change of 76%, against a bar of 3.5% and 18% for predicting no change"}}, "atoms_in_the_cell": {"H": 42, "N": 12, "Si": 78}, "density_g_per_cm3": 2.355, "youngs_modulus_gpa": 99.06, "mean_coordination": 3.867, "mean_bond_length_angstrom": 2.19, "formation_energy_ev_per_atom": 0.045, "pressure_gpa": 6.856, "static_dielectric_constant": 14.905, "refractive_index": 3.653, "bulk_modulus_gpa": 78.352, "shear_modulus_gpa": 38.417, "electronic_dielectric_constant": 12.103, "hse06_gap_between_levels_at_gamma_ev": 0.937, "failures": [], "structure_from_the_learned_potential": {"cubic_cell_side_angstrom": 11.918, "positions_angstrom": {"H": [[1.571, 9.705, 3.299], [11.839, 8.058, 6.415], [3.005, 7.351, 5.2], [2.271, 11.515, 4.611], [3.095, 0.409, 8.564], [8.047, 5.279, 1.042], [9.592, 10.317, 2.273], [7.879, 6.074, 6.444], [1.794, 9.461, 5.697], [8.997, 4.835, 4.73], [9.799, 8.942, 3.56], [0.873, 2.998, 8.154], [11.26, 5.504, 0.272], [10.318, 5.732, 6.561], [10.871, 3.804, 5.036], [3.111, 7.355, 2.186], [3.183, 3.69, 3.996], [1.399, 7.814, 4.453], [11.807, 9.223, 2.057], [8.843, 9.14, 0.85], [4.058, 5.578, 3.607], [6.836, 8.839, 2.404], [0.129, 10.099, 11.159], [4.616, 4.436, 8.681], [7.596, 7.666, 0.735], [8.777, 8.857, 5.966], [9.248, 5.387, 10.678], [4.724, 6.036, 6.0], [5.811, 5.872, 7.744], [10.043, 9.315, 10.731], [2.092, 4.98, 4.605], [10.754, 6.881, 5.437], [11.36, 4.848, 8.471], [0.838, 6.282, 6.935], [2.826, 4.411, 2.109], [11.329, 2.821, 9.235], [6.767, 8.886, 6.764], [0.887, 3.623, 1.005], [11.078, 8.521, 0.393], [7.948, 9.639, 3.823], [11.342, 10.402, 4.098], [3.56, 10.896, 6.698]], "N": [[1.601, 8.485, 0.418], [5.362, 8.198, 4.443], [8.039, 7.179, 4.084], [11.044, 4.368, 2.621], [4.386, 8.288, 7.16], [1.104, 5.204, 4.586], [6.018, 6.476, 2.252], [6.361, 5.041, 4.63], [0.652, 6.62, 2.26], [9.855, 6.908, 1.917], [10.872, 6.837, 4.432], [11.406, 11.86, 1.88]], "Si": [[4.086, 2.779, 4.744], [3.475, 10.501, 10.568], [1.979, 7.049, 1.277], [9.723, 1.205, 8.335], [5.951, 11.629, 7.015], [0.75, 8.77, 10.865], [5.659, 9.372, 7.637], [10.014, 3.084, 2.1], [0.962, 1.848, 4.136], [10.334, 4.56, 7.448], [5.843, 3.202, 2.06], [11.001, 10.276, 2.669], [4.587, 0.131, 0.895], [3.443, 3.442, 11.215], [11.571, 0.534, 5.882], [8.316, 4.127, 8.409], [6.924, 5.874, 8.732], [4.943, 8.944, 11.453], [9.478, 6.85, 10.488], [8.728, 2.529, 9.999], [0.135, 3.178, 10.487], [11.516, 7.294, 9.568], [2.303, 3.279, 1.298], [2.089, 9.434, 9.097], [6.582, 7.72, 3.309], [9.7, 7.972, 0.552], [6.595, 1.921, 10.449], [11.342, 8.735, 7.631], [10.365, 2.474, 6.47], [5.416, 5.16, 3.171], [0.932, 5.401, 9.896], [5.657, 3.602, 11.683], [10.207, 2.545, 11.782], [0.046, 3.974, 4.051], [3.316, 7.61, 8.362], [9.917, 10.792, 10.707], [5.543, 1.594, 8.382], [0.613, 10.745, 7.724], [8.196, 11.432, 7.784], [1.113, 0.046, 1.028], [5.987, 5.715, 10.811], [6.691, 0.196, 11.905], [4.633, 9.725, 3.949], [2.354, 10.01, 0.683], [8.379, 2.195, 5.214], [10.843, 1.14, 3.198], [7.87, 5.739, 5.011], [0.603, 6.713, 3.968], [2.584, 5.663, 11.444], [4.758, 1.298, 3.013], [2.404, 1.844, 5.947], [8.086, 0.472, 1.817], [4.13, 7.022, 10.485], [1.92, 5.773, 7.798], [7.913, 2.584, 2.901], [10.09, 0.289, 0.63], [7.707, 11.064, 10.093], [7.009, 2.82, 6.999], [9.082, 9.236, 7.368], [7.783, 11.093, 3.739], [11.17, 5.809, 1.705], [9.612, 7.489, 3.498], [3.861, 3.159, 8.894], [2.1, 3.492, 7.477], [6.52, 9.16, 9.819], [5.538, 4.134, 5.864], [2.395, 10.044, 4.48], [4.419, 9.864, 1.629], [7.004, 6.314, 0.836], [11.447, 0.001, 9.377], [4.394, 7.447, 5.664], [2.443, 1.297, 2.446], [8.102, 7.79, 8.94], [2.577, 11.868, 7.244], [1.115, 1.069, 10.833], [5.732, 11.678, 4.62], [9.461, 0.181, 4.914], [3.476, 0.863, 10.82]]}}, "structure_relaxed_by_dft": {"cubic_cell_side_angstrom": 11.918, "positions_angstrom": {"H": [[1.641, 9.501, 3.212], [11.708, 7.999, 6.361], [3.001, 7.386, 5.169], [2.236, 11.466, 4.363], [3.12, 0.345, 8.462], [8.13, 5.253, 1.09], [9.644, 10.22, 2.325], [7.869, 6.121, 6.459], [1.762, 9.478, 5.639], [8.944, 4.809, 4.763], [9.842, 8.949, 3.769], [0.877, 2.944, 8.305], [11.277, 5.649, 0.249], [10.256, 5.787, 6.622], [10.78, 3.967, 4.965], [3.159, 7.346, 2.196], [3.204, 3.658, 3.997], [1.381, 7.824, 4.562], [11.85, 9.171, 2.135], [8.722, 9.201, 0.803], [4.015, 5.579, 3.574], [6.824, 8.817, 2.39], [0.21, 10.117, 11.113], [4.557, 4.573, 8.555], [7.622, 7.64, 0.776], [8.729, 8.867, 5.977], [9.264, 5.43, 10.737], [4.59, 5.939, 6.04], [5.855, 5.861, 7.725], [10.111, 9.29, 10.606], [2.1, 4.923, 4.582], [10.719, 6.523, 5.401], [11.431, 4.831, 8.38], [0.848, 6.35, 6.948], [2.839, 4.433, 2.046], [11.241, 2.888, 9.237], [6.757, 8.957, 6.757], [0.853, 3.659, 0.987], [11.005, 8.721, 0.427], [7.981, 9.61, 3.726], [11.418, 10.412, 4.142], [3.539, 10.885, 6.524]], "N": [[1.576, 8.5, 0.464], [5.361, 8.161, 4.431], [8.047, 7.157, 4.061], [11.026, 4.417, 2.556], [4.44, 8.218, 7.161], [1.122, 5.193, 4.593], [6.04, 6.434, 2.229], [6.299, 5.118, 4.65], [0.686, 6.641, 2.299], [9.898, 7.04, 1.932], [10.882, 6.745, 4.422], [11.422, 11.844, 1.916]], "Si": [[4.085, 2.772, 4.816], [3.458, 10.484, 10.606], [2.003, 7.068, 1.3], [9.753, 1.203, 8.335], [5.929, 11.664, 7.06], [0.806, 8.762, 10.864], [5.639, 9.39, 7.647], [9.991, 3.123, 2.089], [0.929, 1.935, 4.138], [10.367, 4.538, 7.404], [5.795, 3.181, 2.078], [11.055, 10.249, 2.718], [4.644, 0.105, 0.886], [3.418, 3.515, 11.181], [11.537, 0.514, 5.819], [8.377, 4.123, 8.424], [6.959, 5.857, 8.721], [4.925, 8.933, 11.465], [9.444, 6.897, 10.528], [8.733, 2.521, 10.02], [0.115, 3.208, 10.467], [11.475, 7.33, 9.599], [2.276, 3.304, 1.246], [2.201, 9.307, 9.129], [6.584, 7.688, 3.292], [9.674, 8.084, 0.563], [6.592, 1.933, 10.476], [11.306, 8.701, 7.599], [10.31, 2.454, 6.42], [5.383, 5.161, 3.168], [0.912, 5.455, 9.9], [5.623, 3.593, 11.695], [10.228, 2.525, 11.792], [11.91, 4.035, 4.029], [3.393, 7.503, 8.373], [9.975, 10.767, 10.702], [5.531, 1.652, 8.424], [0.719, 10.592, 7.854], [8.182, 11.45, 7.865], [1.148, 0.089, 1.07], [6.049, 5.68, 10.819], [6.746, 0.202, 11.912], [4.651, 9.71, 3.947], [2.351, 10.035, 0.711], [8.304, 2.194, 5.208], [10.811, 1.144, 3.22], [7.835, 5.75, 5.026], [0.634, 6.716, 4.01], [2.576, 5.719, 11.44], [4.74, 1.262, 2.979], [2.342, 1.841, 5.962], [8.114, 0.47, 1.842], [4.198, 6.989, 10.51], [1.912, 5.743, 7.779], [7.893, 2.603, 2.893], [10.112, 0.255, 0.642], [7.748, 11.01, 10.143], [6.999, 2.877, 7.012], [9.052, 9.251, 7.379], [7.779, 11.056, 3.723], [11.181, 5.898, 1.702], [9.639, 7.508, 3.551], [3.883, 3.274, 8.89], [2.042, 3.448, 7.536], [6.507, 9.148, 9.843], [5.481, 4.197, 5.897], [2.385, 9.985, 4.396], [4.434, 9.847, 1.629], [7.073, 6.273, 0.842], [11.503, 0.003, 9.373], [4.391, 7.403, 5.649], [2.411, 1.388, 2.466], [8.08, 7.796, 8.951], [2.553, 11.795, 7.165], [1.138, 1.095, 10.837], [5.737, 11.677, 4.633], [9.404, 0.196, 4.905], [3.537, 0.852, 10.8]]}}, "run_times": ["melt and quenches on learned NEPs in LAMMPS, and an anneal on PET-MAD-S 1.6, 6 runs (128 to 132 atoms): 3,412 to 3,638 s each on 4 vCPUs (Intel Xeon).", "r²SCAN+rVV10 relaxation in VASP, 6 runs (128 to 132 atoms): 912 to 2,831 s each on 16 vCPUs (AMD EPYC, Intel Xeon).", "r²SCAN response to a field in VASP, 4 runs (128 to 132 atoms): 1,464 to 3,493 s each on 16 vCPUs (AMD EPYC).", "r²SCAN+rVV10 force constants in VASP, 4 runs (128 to 132 atoms): 523 to 1,881 s each on 16 vCPUs (AMD EPYC, Intel Xeon).", "r²SCAN+rVV10 elastic constants in VASP, 6 runs (128 to 132 atoms): 985 to 2,118 s each on 16 vCPUs (AMD EPYC, Intel Xeon).", "HSE06 levels in VASP, 4 runs (128 to 132 atoms): 97 to 185 s each on 16 vCPUs (AMD EPYC, Intel Xeon).", "r²SCAN optical spectrum in VASP, 4 runs (128 to 132 atoms): 594 to 781 s each on 16 vCPUs (AMD EPYC, Intel Xeon)."]}